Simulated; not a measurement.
{"formula": "RuTa2O7F", "space_group": "Cmmm", "property": "magnetic ground state among collinear orders", "method": {"name": "r²SCAN", "program": "dft", "known_error": "On insulators without a U in our tests, it told rightly whether a magnet has a net moment or is an antiferromagnet in 124 of 135, missed measured ordered moments by 0.4 μB on average, and gave an order to 9 of 22 that really have none. Its competing phases and elements may have used one too. Put on one zero, their energies agreed within 0.13 meV per atom in nine of ten, but about one magnetic run in fifty ended in another state."}, "notes": ["The moments are spins alone, and a site's is that within a sphere whose radius is about 0.4 of its atom's shortest bond. That holds only a third to three quarters of a 4d or 5d ion's spin.", "A label such as O3 counts that element's sites, in the structure's order.", "The values with spin–orbit coupling rest on a further run, with no atom moved and the spins started along c. All the others leave it out.", "The magnetic orders were compared without spin–orbit coupling, which is strong on Ru, and can change which is lowest."], "caution": "Some of these results are doubtful; see the notes after them.", "structure": {"cell": {"a": 6.441, "b": 10.538, "c": 3.794}, "sites": [["Ru", "2a", 0, 0, 0], ["Ta", "4i", 0, 0.3034, 0], ["O", "2d", 0, 0, 0.5], ["O", "4j", 0, 0.3201, 0.5], ["O", "8p", 0.1873, 0.1464, 0], ["F", "2b", 0.5, 0, 0]], "relaxed_in": "r²SCAN", "starting_structure": "a calculated one, made by putting other elements into a structure from the Materials Project or the Crystallography Open Database and relaxing it with the learned potential PET-OMat"}, "values": {"magnetic_order": "antiferromagnetic", "kind_of_order_is_decided_in_this_method": true, "net_moment_μB_per_formula_unit": 0.0, "site_moments_μB": {"Ru": [1.32, -1.32], "O3": [0.06, -0.06]}, "with_spin_orbit": {"sizes_of_spin_moments_μB": {"Ru": 1.31}}, "without_it_on_the_same_k_points": {"sizes_of_spin_moments_μB": {"Ru": 1.32}}, "list_of_orders": [{"order": "the ground state's order (spins opposed in all of the Ru–Ru pairs at 3.78 Å and all at 6.20 Å)", "energy_meV_per_magnetic_atom": -167}, {"order": "spins opposed in all of the Ru–Ru pairs at 3.78 Å and half at 6.20 Å", "energy_meV_per_magnetic_atom": -167}, {"order": "spins opposed in all of the Ru–Ru pairs at 3.78 Å and none at 6.20 Å", "energy_meV_per_magnetic_atom": -165}, {"order": "parallel spins (0.5 μB on Ru)", "energy_meV_per_magnetic_atom": 0}]}, "ground_state": {"method": "r²SCAN", "program": "dft", "energy_above_hull_meV_per_atom": 15}, "notes_on_the_results": {"notes": ["By their coarse meshes of k-points, the list's energies can be several meV off.", "Spins are opposed in all of the Ru–Ru pairs at 3.79 Å. The pairs that O bridges at over 140° are Ru–O–Ru at 3.79 Å (180°), all opposed.", "This is the lowest state found from 13 collinear starts. The list's distances and energies, per Ru, are from rougher runs with fewer k-points, on the structure relaxed from parallel spins. With the two compared states relaxed and with the full k-points, this state lies 183 meV per Ru below parallel spins. The list leaves out further states, from +0.2 up. In the list, the state at 0 is a metal.", "Without a U, the gap in r²SCAN of a compound with moments on an open d shell can be several times too narrow."]}}